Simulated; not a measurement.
{"property": "adsorption energy", "adsorbate": "Mo(NMe2)4", "adsorbate_name": "tetrakis(dimethylamido)molybdenum", "adsorbate_formula": "C8H24MoN4", "surface": "TiN(111), with a full layer of O in the places of the next N, and H on one O in three", "series": ["Adsorption of compounds of Mo on TiN(111), with a full layer of O in the places of the next N, and H on one O in three, changing the ligands", "Adsorption of the compounds M(NMe2)4 on TiN(111), with a full layer of O in the places of the next N, and H on one O in three, changing the central atom M", "Adsorption of Mo(NMe2)4 on the metals, nitrides and oxides that meet in selective deposition, changing the surface", "Adsorption of Mo(NMe2)4 on TiN(111), changing how the surface is ended"], "definition": "The energy of the slab with one adsorbate, less those of the relaxed clean slab and the free adsorbate, so that a negative one means binding. It has no zero-point, thermal or spin–orbit term.", "method": "Plane-wave PAW DFT, with a dipole correction and Gaussian smearing of 0.2 eV, extrapolated to none. r²SCAN+rVV10 relaxed the slabs at a cutoff of 570 eV with a shifted 2×2 mesh, and their energies are single points with a shifted 3×3 mesh. rev-vdW-DF2 and vdW-DF2 each relaxed the lowest structure and its references again, with no search of its own (so a looser form may be lower in it) and with the slab scaled to its own lattice, at 510 eV (570 for vdW-DF2). The free adsorbate is in a box, at Γ with 0.01 eV of smearing, relaxed from a conformer that the learned potential OrbMol chose. The DFT code's cutoffs are the middle of a smooth edge, and its single points have its search for lower electronic states. The slab's runs have no spin, and that with the adsorbate was tested for a magnetic state.", "slab": "The slab was cut from the bulk crystal, with 7 atomic layers, of which 4 are Ti. The lowest 3 are held at the bulk's places. A held layer of O covers its back. Its cell has 48 Ti, 36 N, 24 O and 4 H, and one adsorbate on one side, which is 1.08 per nm².", "search": "The learned potential PET-MAD with D3 and another learned potential proposed poses from 240 starts and 48 further moves. DFT took a few steps in 10 trials, and went on to relax 4. The search was for the whole molecule, and didn't look for its reactions, whose products may lie much lower. Starts were put in contact, so a barrier may lie between the gas and a structure here.", "known_errors": "This sort of face wasn't checked against measurements. On others r²SCAN+rVV10 mostly bound small adsorbates too strongly, with mean errors of 23% for atoms, radicals and CO on bare metals, 31% for other molecules there and 41% on bare conducting compounds. Against the RPA on its own structures, on Cu, Ru, Mo and TiN, r²SCAN+rVV10 bound molecules more strongly by 0.42 eV on average (44%, in 38 cases), and atoms and radicals by 0.45 eV (12%, in 17). rev-vdW-DF2 did so by 21% and 13%. In 70 random cases, two searches that were at least as thorough as this one differed by over 0.05 eV in five (by up to 1.2 eV, or about 50%), and in a sixth only one of them found a minimum with the molecule whole. So a lower structure is missed in a few per cent or more. In 25 cases, 1.3 to 2 times the area moved the energy by 0.02 eV on average (1%), and 0.19 at most. On ten metallic faces two more held layers moved CO's and O's energies by 0.06 eV on average (2%), and by 0.13 at most.", "notes": ["The full, ordered layer is an idealised ending."], "adsorption_energy_eV": {"r²SCAN+rVV10": -1.16, "rev-vdW-DF2": -1.03, "vdW-DF2": -1.01}, "agreement": "The 3 functionals agree on the sign. They span 0.15 eV, or 13% of r²SCAN+rVV10's value.", "lower_product_from_another_start": {"about": "So in r²SCAN+rVV10 the whole adsorbate is at best metastable. The barrier to this wasn't calculated and may be high, and other products may lie lower.", "binding": "It has become C8H27MoN4 (with H3 from the slab, bonded to the surface's O). Within the slab 3 O–H bonds opened.", "energy_from_the_same_zero_eV": {"r²SCAN+rVV10": -2.19, "rev-vdW-DF2": -1.86, "vdW-DF2": -2.11}}, "log10_of_the_desorption_rate_per_s": {"about": "Only an estimate, which takes the binding energy for the barrier. Its prefactor of 1e16 per second is assumed, and could be off by two or three powers of ten. Each 0.1 eV of error in the energy is about another, and r²SCAN+rVV10 mostly binds too strongly, so the true rate is probably higher, and may lie outside the range. A reaction may come first.", "150 °C": {"r²SCAN+rVV10": 2, "range_over_the_functionals": [2, 4]}, "300 °C": {"r²SCAN+rVV10": 6, "range_over_the_functionals": [6, 7]}}, "in_r²SCAN+rVV10": {"geometry": {"about": "A bond here is a distance within 0.4 Å of the sum of two covalent radii, or 0.3 Å with H.", "binding": "No atom of it is within bonding distance of the surface. It accepts 1 hydrogen bond.", "hydrogen_bonds_ang": [{"surface O–H···N": 1.73}], "height_of_its_lowest_N_over_the_outermost_O_ang": 2.79, "its_most_changed_bonds_free_and_adsorbed_ang": {"Mo–N": [[1.94, 1.991], [1.94, 1.923], [1.94, 1.933], [1.94, 1.933]], "C–N": [[1.453, 1.47], [1.453, 1.469], [1.453, 1.456], [1.453, 1.455]]}, "largest_move_in_the_slab_but_for_H_ang": {"Ti": 0.02}, "shortest_distance_to_its_periodic_images_ang": 3.91}, "parts_of_the_energy_eV": {"straining_the_slab": 0.08, "straining_the_adsorbate": 0.2, "between_its_periodic_images_without_the_slab": -0.06, "joining_the_two_in_those_shapes": -1.38}, "rVV10's_term_within_the_whole_eV": -0.71, "bader_charges_e": {"net_on_the_adsorbate's_atoms": 0.17, "at_its_closest_bonds_before_and_after": {"surface H (which had bonds to 1 O)": [0.61, 0.62], "adsorbate N (which had bonds to 2 C and 1 Mo)": [-1.13, -1.15]}}, "dipole_of_the_free_adsorbate_debye": 0.0, "work_function_clean_and_covered_eV": [3.53, 2.56], "d_band_centre_of_the_clean_site_from_the_fermi_level_eV": {"Ti": 0.75}, "other_relaxed_structures": [{"binding": "No atom of it is within bonding distance of the surface, and it has no ordinary hydrogen bond.", "energy_from_the_same_zero_eV": -0.97}], "structure": {"about": "In Å, from the slab's nearest atom, with z along the outward normal.", "cell_ang": [[10.347, 0.0, 0.0], [-5.174, 8.961, 0.0], [0.0, 0.0, 34.0]], "adsorbate": ["Mo 0.00 -1.13 3.03", "C 1.21 0.27 5.38", "N 0.00 -0.21 4.71", "C -1.20 0.29 5.37", "H 1.26 -0.12 6.41", "H 1.23 1.36 5.45", "H 2.09 -0.07 4.84", "H -2.09 -0.03 4.82", "H -1.21 1.39 5.43", "H -1.27 -0.09 6.40", "C 1.23 1.17 1.75", "N 0.02 0.34 1.69", "C -1.18 1.19 1.74", "H 2.11 0.53 1.65", "H 1.29 1.74 2.69", "H 1.25 1.88 0.91", "H -1.19 1.88 0.88", "H -2.08 0.57 1.67", "H -1.22 1.79 2.66", "C -2.13 -2.97 4.13", "N -1.57 -2.26 2.99", "C -1.99 -2.84 1.73", "H -1.87 -4.04 4.11", "H -1.75 -2.54 5.06", "H -3.22 -2.89 4.13", "H -1.76 -3.92 1.70", "H -1.49 -2.36 0.89", "H -3.07 -2.72 1.57", "C 1.97 -2.88 1.73", "N 1.55 -2.29 2.99", "C 2.09 -3.00 4.14", "H 1.48 -2.40 0.89", "H 1.72 -3.96 1.71", "H 3.05 -2.77 1.58", "H 1.72 -2.56 5.06", "H 3.19 -2.93 4.15", "H 1.83 -4.06 4.12"], "nearest_atoms_of_the_slab": ["H 0.00 0.00 0.00", "H -2.60 -4.47 -0.06", "H 2.58 -4.48 -0.06", "O -2.60 -1.47 -1.13", "O 2.58 1.52 -1.14", "O 2.58 -1.46 -1.13", "O -2.60 1.52 -1.13", "O -0.01 -2.96 -1.12", "O -0.01 3.01 -1.12", "O -0.01 0.02 -1.01", "O -2.60 -4.46 -1.03", "O 2.58 -4.46 -1.03", "Ti 0.88 1.57 -2.15", "Ti -1.70 -2.89 -2.16", "Ti 0.88 -1.52 -2.15", "Ti -1.69 2.95 -2.17", "O -5.18 -2.96 -1.13", "H 5.16 0.02 -0.06", "Ti -1.80 0.03 -2.14", "Ti 3.48 -2.89 -2.15", "Ti 0.77 -4.45 -2.15", "O -0.01 -5.95 -1.13"]}}, "as_the_other_functionals_relaxed_it": {"rev-vdW-DF2": {"lattice_longer_by_percent": 0.1, "distance_from_its_H_to_Ti_ang": 3.14}, "vdW-DF2": {"lattice_longer_by_percent": 2.5, "distance_from_its_H_to_Ti_ang": 3.24}}, "orbital_levels_from_the_vacuum_eV": {"about": "An empty level within 1.2 eV of the vacuum is left out.", "r²SCAN+rVV10": {"free_adsorbate": {"highest_filled": -2.67}}}, "runs_below": "They are those on the slab with its adsorbate, and any that ran out of memory. The references' had like inputs, and are left out with their warnings. The first steps were stopped after six on purpose, which the DFT code can call a failure.", "run_times": ["run in the DFT code that needed more memory: 71 s on 8 vCPUs (AMD EPYC).", "relaxations with a learned potential, and not DFT (149 atoms): 61 s on one shared H100.", "search for poses with the learned potential PET-MAD-S 1.6.0 and D3 (149 atoms): 2,102 s on 16 vCPUs (AMD EPYC).", "r²SCAN+rVV10 first steps from several poses in the DFT code, 3 runs (149 atoms): 587 to 1,416 s each on 8 vCPUs (AMD EPYC).", "r²SCAN+rVV10 relaxation, 3 runs (149 atoms): 463 to 1,437 s each on 8 vCPUs (AMD EPYC).", "r²SCAN+rVV10 single point, 3 runs (149 atoms): 401 to 1,473 s each on 16 vCPUs (AMD EPYC).", "rev-vdW-DF2 relaxation, 2 runs (149 atoms): 401 to 1,069 s each on 8 vCPUs (AMD EPYC).", "rev-vdW-DF2 single point, 2 runs (149 atoms): 92 to 94 s each on 16 vCPUs (AMD EPYC).", "vdW-DF2 relaxation, 2 runs (149 atoms): 465 to 694 s each on 8 vCPUs (AMD EPYC).", "vdW-DF2 single point, 2 runs (149 atoms): 106 to 118 s each on 16 vCPUs (AMD EPYC)."]}